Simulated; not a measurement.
{"subject": "Diffusion of H as an interstitial, at charge +1, along the (-111) twin boundary of HfO2 (monoclinic)", "series": ["Interstitials diffusing along the (-111) twin boundary of HfO2 (monoclinic), in which the moving element or its charge changes", "Diffusion of H as an interstitial, at charge +1, along grain boundaries of HfO2 (monoclinic), in which the boundary changes"], "method": "Plane-wave PAW r²SCAN, at a cutoff of 540 eV, with no spin–orbit coupling, zero-point energy, tunnelling or entropy. The periodic cell has 360 sites and one defect, 11.9 Å from its images. Its size is fixed, as are the atoms at its second boundary, 17.0 Å away on one side and 14.4 Å on the other side. The perfect crystal's cell has 240 sites, and meshes that are about as dense. A learned potential proposed the defect's forms and the hops between them, some of several atoms at once, within about 4.5 Å of the boundary. An optimiser of ours then relaxed on r²SCAN's forces the forms that might be lowest, and the forms and saddles of the lowest routes, aiming at 0.03 eV/Å, on 2 k-points and with a Gaussian smearing of 0.01 eV. Those runs had no spin. Hops in which atoms pass from site to site in a ring round the cell were left out. Each relaxed hop was traced from end to end, in steps that move no atom by more than about 0.7 Å, so a short one may have no points but its ends and its top. No frequencies were calculated. Each energy is a single point on 2 k-points, with a search for lower electronic states, extrapolated from a smearing of 0.01 eV. In the hybrids that search is the program's lighter one. The other methods are such single points on r²SCAN's deciding structures, on 2 k-points, scaled to their own volume of HfO2: HSE06 (510 eV, lengths × 1), DD-PBE0 (510 eV, lengths × 1.001) and PBEsol (510 eV, lengths × 0.9974). Lengths, charges and moments are r²SCAN's. DD-PBE0 is a dielectric-dependent hybrid, whose share of exact exchange, 0.22, is one over r²SCAN's electronic permittivity of the host. The cell's charge is fixed, on a uniform background, with no correction for its images. Levels are means over the k-points, counted from the perfect crystal's valence edge. One with little share near the defect is the host's. The cell's charge bends the bands, and so shifts them by tenths of an eV or more. A route is a chain of hops that carries H on without end, at least partly along the named direction, and its migration barrier is its highest point over that defect's lowest form. Each migration barrier counts from the lowest state in its own cell, so where the boundary binds the mover it can have a higher one than the crystal and still carry more.", "known_errors": "In random cases with a gap, a second search, twice as hard and on another potential, changed the easiest direction's value by 0.14 eV on average (10% of the mean value), and by over 0.1 eV in 2 of 12, and the other direction's by 0.05 eV on average (3% of the mean value), and by over 0.1 eV in 1 of 10. In tests, mostly of metals' grain boundaries, a new search in a cell of about twice the area changed the easiest direction's value by 0.15 eV on average (8% of the mean value), and by over 0.1 eV in 7 of 12, and the other direction's by 0.13 eV on average (6% of the mean value), and by over 0.1 eV in 3 of 11. One ordered boundary or interface at 0 K isn't a real one, which is more disordered and has many routes.", "lab_check": "This sort missed its lab check, of migration barriers in oxides. The mean error of r²SCAN was 2.69 eV for 6 measured activation energies, none in HfO₂ (75% of their size, with all of ours too low). Differences between movers in one oxide were off by 2.33 eV, or 166% of their measured size. A measured one can include the cost of forming the defect, which a migration barrier doesn't.", "clean_boundary": {"method": "r²SCAN", "crystal": "monoclinic", "disorientation_deg": 105.09, "energy_J_m2": 0.937, "excess_volume_A": -0.03, "work_of_separation_J_m2": 1.58, "roomiest_hole_radius_A": 2.1, "roomiest_hole_radius_in_the_bulk_A": 2.03, "repeat_in_coincidence_cells": 1, "found_by": "A search of 1,698 trials on interatomic potentials, ranked by the learned PET-MAD, varied the grains' slide, the boundary's number of atoms and its repeat, at the crystal's composition. r²SCAN relaxed the lowest candidates, and this is the lowest of those that ended soundly, or the simplest that ties with it.", "electron's_potential_in_the_upper_grain_over_the_lower_eV": 0.12}, "gap_of_the_perfect_crystal_eV": {"r²SCAN": 4.59, "HSE06": 5.68, "DD-PBE0": 6.15, "PBEsol": 4.0}, "in_the_perfect_crystal": [{"defect": "H as an interstitial", "searched": {"PET-MAD": {"starts": 88, "forms": 6, "paths": 72}, "r²SCAN": {"forms": 5, "paths": 2}}, "forms": [{"form": "A", "H": {"neighbours_A": {"O": [0.98]}, "next_atom_beyond_those_A": 1.94, "Voronoi_volume_A3": 8.5, "Bader_charge_e": 0.59}, "levels": {"r²SCAN": {"highest_filled": {"eV": 0.03, "share_near_the_defect": 0.03}, "lowest_empty": {"eV": 4.73, "share_near_the_defect": 0.13}}, "HSE06": {"highest_filled": {"eV": 0.04, "share_near_the_defect": 0.03}, "lowest_empty": {"eV": 5.85, "share_near_the_defect": 0.13}}}, "over_the_lowest_form_eV": {"r²SCAN": 0.0}}, {"form": "B", "H": {"neighbours_A": {"O": [0.97]}, "next_atom_beyond_those_A": 2.08, "Voronoi_volume_A3": 8.5, "Bader_charge_e": 0.59}, "levels": {"r²SCAN": {"highest_filled": {"eV": 0.03, "share_near_the_defect": 0.03}, "lowest_empty": {"eV": 4.74, "share_near_the_defect": 0.09}}}, "over_the_lowest_form_eV": {"r²SCAN": 0.07}}], "main_hops": [{"hop": 1, "between_forms": ["A", "B"], "atoms_that_move_A": [["H", 2.07]], "H_at_the_top": {"neighbours_A": {"O": [1.19, 1.25]}, "next_atom_beyond_those_A": 2.12, "Voronoi_volume_A3": 7.7, "Bader_charge_e": 0.59}, "levels": {"r²SCAN": {"highest_filled": {"eV": 0.03, "share_near_the_defect": 0.05}, "lowest_empty": {"eV": 4.74, "share_near_the_defect": 0.13}}}, "top_over_its_two_ends_eV": {"r²SCAN": [0.41, 0.35]}, "top_over_the_lowest_form_eV": {"r²SCAN": 0.41}}, {"hop": 2, "between_forms": ["A", "B"], "atoms_that_move_A": [["H", 2.32]], "H_at_the_top": {"neighbours_A": {"O": [0.98]}, "next_atom_beyond_those_A": 1.95, "Voronoi_volume_A3": 7.6, "Bader_charge_e": 0.6}, "levels": {"r²SCAN": {"highest_filled": {"eV": 0.03, "share_near_the_defect": 0.05}, "lowest_empty": {"eV": 4.73, "share_near_the_defect": 0.18}}, "HSE06": {"highest_filled": {"eV": 0.04, "share_near_the_defect": 0.05}, "lowest_empty": {"eV": 5.85, "share_near_the_defect": 0.18}}}, "top_over_its_two_ends_eV": {"r²SCAN": [0.53, 0.46]}, "top_over_the_lowest_form_eV": {"r²SCAN": 0.53}}], "lowest_route_in_any_direction": {"hops_in_a_repeat": 4, "repeat_A": 5.29, "highest_hop": 2, "migration_barrier_eV": {"r²SCAN": 0.53, "HSE06": 0.53, "DD-PBE0": 0.53, "PBEsol": 0.51}}}], "at_the_boundary": [{"defect": "H as an interstitial", "searched": {"PET-MAD": {"starts": 236, "forms": 67, "paths": 200}, "r²SCAN": {"forms": 35, "paths": 10, "further_tops_looked_at": 31}}, "forms": [{"form": "A", "H": {"height_A": 0.66, "neighbours_A": {"O": [1.0]}, "next_atom_beyond_those_A": 1.65, "Voronoi_volume_A3": 7.7, "Bader_charge_e": 0.62}, "levels": {"r²SCAN": {"highest_filled": {"eV": 0.15, "share_near_the_defect": 0.0}, "lowest_empty": {"eV": 4.56, "share_near_the_defect": 0.13}}, "HSE06": {"highest_filled": {"eV": 0.14, "share_near_the_defect": 0.0}, "lowest_empty": {"eV": 5.66, "share_near_the_defect": 0.14}}}, "over_the_lowest_form_eV": {"r²SCAN": 0.0}}, {"form": "B", "H": {"height_A": 0.67, "neighbours_A": {"O": [1.0]}, "next_atom_beyond_those_A": 1.68, "Voronoi_volume_A3": 7.9, "Bader_charge_e": 0.62}, "levels": {"r²SCAN": {"highest_filled": {"eV": 0.14, "share_near_the_defect": 0.0}, "lowest_empty": {"eV": 4.5, "share_near_the_defect": 0.15}}, "HSE06": {"highest_filled": {"eV": 0.15, "share_near_the_defect": 0.0}, "lowest_empty": {"eV": 5.6, "share_near_the_defect": 0.15}}}, "over_the_lowest_form_eV": {"r²SCAN": 0.04}}, {"form": "C", "H": {"height_A": 0.57, "neighbours_A": {"O": [1.01]}, "next_atom_beyond_those_A": 1.62, "Voronoi_volume_A3": 7.6, "Bader_charge_e": 0.63}, "levels": {"r²SCAN": {"highest_filled": {"eV": 0.14, "share_near_the_defect": 0.0}, "lowest_empty": {"eV": 4.52, "share_near_the_defect": 0.15}}}, "over_the_lowest_form_eV": {"r²SCAN": 0.07}}, {"form": "D", "H": {"height_A": 2.6, "neighbours_A": {"O": [0.98]}, "next_atom_beyond_those_A": 1.95, "Voronoi_volume_A3": 8.2, "Bader_charge_e": 0.6}, "levels": {"r²SCAN": {"highest_filled": {"eV": 0.1, "share_near_the_defect": 0.0}, "lowest_empty": {"eV": 4.41, "share_near_the_defect": 0.48}}}, "over_the_lowest_form_eV": {"r²SCAN": 0.7}}, {"form": "E", "H": {"height_A": 2.74, "neighbours_A": {"O": [0.97]}, "next_atom_beyond_those_A": 2.06, "Voronoi_volume_A3": 8.5, "Bader_charge_e": 0.58}, "levels": {"r²SCAN": {"highest_filled": {"eV": 0.1, "share_near_the_defect": 0.0}, "lowest_empty": {"eV": 4.52, "share_near_the_defect": 0.2}}}, "over_the_lowest_form_eV": {"r²SCAN": 0.71}}, {"form": "F", "H": {"height_A": 2.58, "neighbours_A": {"O": [1.0]}, "next_atom_beyond_those_A": 1.66, "Voronoi_volume_A3": 8.1, "Bader_charge_e": 0.61}, "levels": {"r²SCAN": {"highest_filled": {"eV": 0.1, "share_near_the_defect": 0.0}, "lowest_empty": {"eV": 4.56, "share_near_the_defect": 0.12}}}, "over_the_lowest_form_eV": {"r²SCAN": 0.74}}, {"form": "G", "H": {"height_A": 2.15, "neighbours_A": {"O": [0.99]}, "next_atom_beyond_those_A": 2.0, "Voronoi_volume_A3": 8.1, "Bader_charge_e": 0.59}, "levels": {"r²SCAN": {"highest_filled": {"eV": 0.11, "share_near_the_defect": 0.0}, "lowest_empty": {"eV": 4.36, "share_near_the_defect": 0.34}}}, "over_the_lowest_form_eV": {"r²SCAN": 0.96}}, {"form": "H", "H": {"height_A": 2.81, "neighbours_A": {"O": [1.0]}, "next_atom_beyond_those_A": 1.64, "Voronoi_volume_A3": 7.9, "Bader_charge_e": 0.6}, "levels": {"r²SCAN": {"highest_filled": {"eV": 0.11, "share_near_the_defect": 0.0}, "lowest_empty": {"eV": 4.48, "share_near_the_defect": 0.08}}}, "over_the_lowest_form_eV": {"r²SCAN": 0.97}}], "main_hops": [{"hop": 1, "between_forms": ["G", "H"], "atoms_that_move_A": [["H", 1.81]], "H_at_the_top": {"height_A": 2.54, "neighbours_A": {"O": [0.98]}, "next_atom_beyond_those_A": 1.88, "Voronoi_volume_A3": 7.3, "Bader_charge_e": 0.59}, "levels": {"r²SCAN": {"highest_filled": {"eV": 0.11, "share_near_the_defect": 0.0}, "lowest_empty": {"eV": 4.46, "share_near_the_defect": 0.11}}}, "top_over_its_two_ends_eV": {"r²SCAN": [0.2, 0.19]}, "top_over_the_lowest_form_eV": {"r²SCAN": 1.16}}, {"hop": 2, "between_forms": ["E", "F"], "atoms_that_move_A": [["H", 2.24]], "H_at_the_top": {"height_A": 2.28, "neighbours_A": {"O": [0.97]}, "next_atom_beyond_those_A": 2.0, "Voronoi_volume_A3": 7.9, "Bader_charge_e": 0.58}, "levels": {"r²SCAN": {"highest_filled": {"eV": 0.1, "share_near_the_defect": 0.0}, "lowest_empty": {"eV": 4.54, "share_near_the_defect": 0.24}}}, "top_over_its_two_ends_eV": {"r²SCAN": [0.48, 0.45]}, "top_over_the_lowest_form_eV": {"r²SCAN": 1.19}}, {"hop": 3, "between_forms": ["D", "G"], "atoms_that_move_A": [["H", 1.08]], "H_at_the_top": {"height_A": 2.63, "neighbours_A": {"O": [1.23, 1.25]}, "next_atom_beyond_those_A": 2.1, "Voronoi_volume_A3": 7.5, "Bader_charge_e": 0.59}, "levels": {"r²SCAN": {"highest_filled": {"eV": 0.09, "share_near_the_defect": 0.0}, "lowest_empty": {"eV": 4.48, "share_near_the_defect": 0.1}}, "HSE06": {"highest_filled": {"eV": 0.09, "share_near_the_defect": 0.0}, "lowest_empty": {"eV": 5.58, "share_near_the_defect": 0.1}}}, "top_over_its_two_ends_eV": {"r²SCAN": [0.57, 0.3]}, "top_over_the_lowest_form_eV": {"r²SCAN": 1.26}}, {"hop": 4, "between_forms": ["D", "F"], "atoms_that_move_A": [["H", 2.42]], "H_at_the_top": {"height_A": 3.19, "neighbours_A": {"O": [1.21, 1.25]}, "next_atom_beyond_those_A": 2.13, "Voronoi_volume_A3": 7.6, "Bader_charge_e": 0.59}, "levels": {"r²SCAN": {"highest_filled": {"eV": 0.1, "share_near_the_defect": 0.0}, "lowest_empty": {"eV": 4.54, "share_near_the_defect": 0.31}}, "HSE06": {"highest_filled": {"eV": 0.09, "share_near_the_defect": 0.0}, "lowest_empty": {"eV": 5.64, "share_near_the_defect": 0.31}}}, "top_over_its_two_ends_eV": {"r²SCAN": [0.58, 0.54]}, "top_over_the_lowest_form_eV": {"r²SCAN": 1.28}}], "lowest_route_along_[101]": {"hops_in_a_repeat": 6, "repeat_A": {"[101]": 3.5, "normal to [101]": 6.53}, "highest_hop": 4, "migration_barrier_eV": {"r²SCAN": 1.28, "HSE06": 1.28, "DD-PBE0": 1.28, "PBEsol": 1.17}}, "lowest_route_along_the_normal_to_[101]": {"hops_in_a_repeat": 6, "repeat_A": {"[101]": 3.5, "normal to [101]": 6.53}, "highest_hop": 4, "migration_barrier_eV": {"r²SCAN": 1.28, "HSE06": 1.28, "DD-PBE0": 1.28, "PBEsol": 1.17}}}], "result": {"in the perfect crystal": {"migration_barrier_eV": {"r²SCAN": 0.53, "HSE06": 0.53, "DD-PBE0": 0.53, "PBEsol": 0.51}}, "along [101]": {"migration_barrier_eV": {"r²SCAN": 1.28, "HSE06": 1.28, "DD-PBE0": 1.28, "PBEsol": 1.17}}, "along the normal to [101]": {"migration_barrier_eV": {"r²SCAN": 1.28, "HSE06": 1.28, "DD-PBE0": 1.28, "PBEsol": 1.17}}, "easiest_direction_less_the_perfect_crystal_eV": {"r²SCAN": 0.75, "HSE06": 0.75, "DD-PBE0": 0.75, "PBEsol": 0.66}, "agreement": "The methods agree on the sign. In r²SCAN, HSE06, DD-PBE0 and PBEsol the migration barrier is higher along the boundary. They span 0.09 eV, or 12% of the largest. A charged cell gives no segregation energy, so this doesn't say whether the boundary carries more or less than the crystal. A barrier can be higher only because the defect is bound.", "log10_rates": {"about": "The common logarithm of (kT/h) exp(−E/kT), per second, with that migration barrier as E. The prefactor is assumed, and entropies and correlation are left out, so it may be off by a few powers of ten. It's for a defect that is already there.", "at_400_C": {"easiest direction": {"r²SCAN": 3.6, "HSE06": 3.6, "DD-PBE0": 3.6, "PBEsol": 4.4, "spread": 0.8}, "perfect crystal": {"r²SCAN": 9.2, "HSE06": 9.2, "DD-PBE0": 9.2, "PBEsol": 9.3, "spread": 0.1}}, "at_1000_C": {"easiest direction": {"r²SCAN": 8.4, "HSE06": 8.4, "DD-PBE0": 8.4, "PBEsol": 8.8, "spread": 0.4}, "perfect crystal": {"r²SCAN": 11.3, "HSE06": 11.3, "DD-PBE0": 11.3, "PBEsol": 11.4, "spread": 0.1}}}}, "structures": {"of": "H as an interstitial, at the boundary, relaxed in r²SCAN", "cell_A": [[10.2331, -6.5272, 0.0], [9.9524, 6.5272, 0.0], [3.0351, 1.2752, 31.4417]], "boundary_at_z_A": 15.72, "symbols": "O O O Hf O O Hf O Hf Hf Hf O O O O O O O O Hf O O Hf O Hf Hf Hf O O O O O O O O Hf O O Hf O Hf Hf Hf O O O O O Hf Hf O Hf O O O O O O Hf O Hf Hf O Hf O O O O O O Hf O Hf Hf O Hf O O O O O O Hf O Hf Hf O Hf O O O O O O Hf O Hf Hf Hf O O O O O O O O Hf Hf Hf O Hf O O O O O O Hf O Hf Hf O Hf O O O O O O Hf O Hf Hf O Hf O O O O O O Hf O Hf Hf O Hf O O O O Hf Hf O Hf O O O O O O Hf O Hf Hf O Hf O O O O O O Hf O Hf Hf O Hf O O O O O O Hf O Hf Hf O Hf O O O O O O Hf O Hf Hf Hf O O O O O O O O Hf Hf Hf O Hf O O O O O O Hf O Hf Hf O Hf O O O O O O Hf O Hf Hf O Hf O O O O O O Hf O Hf Hf O Hf O O O O Hf Hf O Hf O O O O O O Hf O Hf Hf O Hf O O O O O O Hf O Hf Hf O Hf O O O O O O Hf O Hf Hf O Hf O O O O O O Hf O Hf Hf Hf O O O O O O O O Hf Hf Hf O Hf O O O O O O Hf O Hf Hf O Hf O O O O O O Hf O Hf Hf O Hf O O O O O O Hf O Hf Hf O Hf O O O O H", "lowest_form_A": [[1.64, 0.7, 0.04], [6.51, 3.79, 0.26], [9.49, 5.94, 0.46], [6.44, 1.58, 0.52], [11.15, 6.3, 28.29], [6.61, 3.23, 28.53], [6.33, 5.41, 28.83], [6.54, 7.48, 28.91], [8.05, 1.82, 29.11], [4.75, 2.41, 29.32], [9.6, 5.37, 29.49], [9.45, 7.44, 29.64], [9.53, 3.21, 29.77], [4.9, 4.57, 30.09], [7.65, 5.57, 30.31], [7.56, 2.6, 31.12], [8.37, 0.7, 0.04], [13.23, 3.79, 0.26], [16.22, 5.94, 0.46], [13.17, 1.58, 0.52], [17.88, 6.3, 28.29], [13.34, 3.23, 28.53], [13.06, 5.41, 28.83], [13.27, 7.48, 28.91], [14.78, 1.82, 29.11], [11.48, 2.41, 29.32], [16.33, 5.37, 29.49], [16.18, 7.44, 29.64], [16.26, 3.21, 29.77], [11.63, 4.57, 30.09], [14.38, 5.57, 30.31], [14.29, 2.6, 31.12], [15.1, 0.7, 0.04], [19.96, 3.79, 0.26], [22.94, 5.94, 0.46], [19.9, 1.58, 0.52], [24.6, 6.3, 28.29], [20.07, 3.23, 28.53], [19.79, 5.41, 28.83], [20.0, 7.48, 28.91], [21.51, 1.82, 29.11], [18.21, 2.41, 29.32], [23.06, 5.37, 29.49], [22.9, 7.44, 29.64], [22.98, 3.21, 29.77], [18.35, 4.57, 30.09], [21.11, 5.57, 30.31], [21.02, 2.6, 31.12], [4.77, 5.14, 0.73], [8.29, 4.45, 1.12], [3.48, 3.58, 1.23], [3.26, 1.53, 1.24], [6.7, 5.9, 1.58], [8.0, 2.43, 1.83], [5.22, 1.61, 2.14], [4.5, 5.58, 2.79], [8.45, 4.75, 3.17], [3.03, 1.32, 3.42], [6.44, 5.66, 3.7], [6.28, 3.62, 3.82], [8.22, 2.7, 3.96], [4.98, 2.06, 4.14], [6.93, 1.18, 4.32], [3.24, 5.67, 4.39], [3.47, 3.48, 4.71], [7.98, 6.56, 4.91], [5.16, 5.77, 5.3], [8.02, 3.16, 5.96], [5.22, 2.34, 6.33], [9.72, 5.44, 6.55], [3.23, 3.25, 6.85], [3.04, 1.22, 6.98], [4.99, 0.32, 7.1], [4.97, 6.19, 7.29], [6.92, 5.3, 7.43], [6.72, 3.26, 7.53], [6.96, 1.07, 7.85], [4.74, 4.18, 8.07], [8.67, 3.35, 8.42], [4.8, 0.74, 9.11], [5.21, 6.48, 9.5], [6.49, 3.03, 9.68], [6.72, 0.84, 9.99], [9.76, 5.34, 10.08], [4.97, 4.45, 10.24], [8.48, 3.79, 10.38], [3.68, 2.89, 10.59], [3.53, 0.85, 10.7], [6.95, 5.19, 10.95], [8.25, 1.76, 11.21], [5.46, 0.94, 11.63], [4.75, 4.92, 12.26], [8.7, 4.09, 12.55], [3.26, 0.61, 12.82], [6.8, 4.98, 13.05], [6.5, 2.95, 13.15], [8.41, 2.05, 13.24], [5.19, 1.38, 13.66], [3.46, 4.93, 13.82], [7.19, 0.59, 13.94], [3.44, 2.74, 14.14], [8.32, 5.81, 14.35], [5.51, 4.92, 14.74], [5.36, 2.39, 15.5], [8.09, 3.28, 15.81], [10.19, 4.61, 16.07], [6.68, 6.88, 16.14], [3.36, 2.45, 16.37], [8.22, 5.4, 16.52], [4.88, 6.03, 16.82], [9.66, 6.86, 16.92], [6.66, 2.4, 17.06], [6.35, 4.6, 17.33], [8.56, 1.5, 17.56], [4.61, 2.53, 17.95], [8.57, 4.84, 18.49], [4.63, 5.71, 18.88], [6.84, 2.61, 19.19], [6.62, 4.8, 19.47], [6.81, 6.85, 19.51], [8.36, 1.19, 19.71], [4.86, 1.88, 19.9], [2.9, 2.74, 20.09], [9.85, 4.78, 20.11], [9.6, 6.96, 20.42], [5.09, 3.9, 20.65], [7.91, 4.72, 21.02], [11.79, 7.23, 21.68], [4.64, 1.57, 22.06], [10.08, 4.99, 22.27], [9.85, 7.18, 22.58], [6.82, 2.7, 22.65], [4.86, 3.59, 22.85], [8.12, 4.24, 23.01], [6.16, 5.13, 23.19], [6.36, 7.17, 23.28], [9.62, 2.83, 23.57], [8.34, 6.26, 23.79], [11.14, 7.12, 24.16], [5.07, 3.1, 24.83], [7.88, 3.92, 25.18], [6.6, 7.39, 25.42], [9.86, 3.04, 25.74], [10.08, 5.08, 25.74], [8.12, 5.94, 25.96], [11.36, 6.62, 26.15], [9.39, 7.5, 26.34], [6.37, 3.02, 26.4], [6.14, 5.21, 26.67], [8.34, 2.13, 26.97], [4.41, 2.98, 27.35], [8.37, 5.27, 27.89], [11.5, 5.14, 0.73], [15.01, 4.45, 1.12], [10.21, 3.58, 1.23], [9.99, 1.53, 1.24], [13.43, 5.9, 1.58], [14.73, 2.43, 1.83], [11.95, 1.61, 2.14], [11.23, 5.58, 2.79], [15.18, 4.75, 3.17], [9.76, 1.32, 3.41], [13.16, 5.66, 3.7], [13.0, 3.62, 3.83], [14.95, 2.7, 3.97], [11.72, 2.06, 4.14], [13.66, 1.18, 4.32], [9.97, 5.67, 4.39], [10.2, 3.48, 4.7], [14.7, 6.56, 4.91], [11.89, 5.77, 5.3], [14.75, 3.16, 5.97], [11.95, 2.34, 6.33], [16.45, 5.44, 6.55], [9.97, 3.25, 6.84], [9.78, 1.22, 6.98], [11.72, 0.32, 7.1], [11.7, 6.19, 7.29], [13.65, 5.3, 7.43], [13.46, 3.26, 7.54], [13.7, 1.07, 7.86], [11.47, 4.17, 8.07], [15.4, 3.35, 8.44], [11.53, 0.73, 9.11], [11.94, 6.48, 9.5], [13.22, 3.03, 9.7], [13.45, 0.84, 10.0], [16.48, 5.34, 10.09], [11.71, 4.45, 10.25], [15.19, 3.81, 10.43], [10.42, 2.88, 10.57], [10.26, 0.84, 10.69], [13.66, 5.19, 10.99], [14.98, 1.76, 11.24], [12.2, 0.92, 11.63], [11.47, 4.88, 12.26], [15.4, 4.08, 12.58], [9.98, 0.62, 12.82], [13.43, 4.97, 13.16], [13.22, 2.91, 13.19], [15.13, 2.05, 13.28], [11.9, 1.38, 13.69], [10.26, 4.94, 13.89], [13.99, 0.52, 14.01], [10.16, 2.73, 14.14], [15.04, 5.83, 14.35], [12.16, 5.2, 14.72], [12.06, 2.23, 15.54], [14.81, 3.25, 15.76], [16.91, 4.6, 16.07], [13.5, 6.93, 16.17], [10.11, 2.45, 16.37], [14.96, 5.4, 16.52], [11.66, 6.01, 16.73], [16.38, 6.88, 16.88], [13.37, 2.42, 17.03], [13.1, 4.6, 17.31], [15.28, 1.52, 17.57], [11.34, 2.56, 17.95], [15.3, 4.85, 18.49], [11.36, 5.7, 18.87], [13.56, 2.62, 19.18], [13.34, 4.8, 19.46], [13.54, 6.85, 19.5], [15.08, 1.21, 19.73], [11.59, 1.88, 19.9], [9.63, 2.74, 20.09], [16.57, 4.79, 20.11], [16.34, 6.96, 20.43], [11.82, 3.9, 20.66], [14.63, 4.73, 21.02], [18.52, 7.23, 21.68], [11.36, 1.57, 22.06], [16.81, 4.99, 22.27], [16.58, 7.18, 22.58], [13.55, 2.7, 22.65], [11.59, 3.59, 22.85], [14.84, 4.24, 23.01], [12.89, 5.13, 23.19], [13.08, 7.17, 23.28], [16.35, 2.83, 23.57], [15.07, 6.26, 23.78], [17.86, 7.12, 24.16], [11.8, 3.09, 24.83], [14.61, 3.92, 25.18], [13.32, 7.38, 25.42], [16.59, 3.04, 25.74], [16.81, 5.08, 25.74], [14.85, 5.94, 25.96], [18.08, 6.62, 26.15], [16.11, 7.5, 26.34], [13.1, 3.02, 26.4], [12.87, 5.21, 26.67], [15.07, 2.13, 26.97], [11.14, 2.98, 27.35], [15.1, 5.27, 27.89], [18.22, 5.14, 0.73], [21.74, 4.45, 1.12], [16.93, 3.58, 1.23], [16.72, 1.53, 1.24], [20.16, 5.9, 1.58], [21.46, 2.43, 1.83], [18.68, 1.61, 2.14], [17.95, 5.58, 2.79], [21.9, 4.75, 3.17], [16.48, 1.32, 3.42], [19.89, 5.66, 3.7], [19.73, 3.62, 3.83], [21.68, 2.7, 3.97], [18.44, 2.06, 4.14], [20.39, 1.18, 4.32], [16.7, 5.67, 4.39], [16.93, 3.48, 4.71], [21.43, 6.56, 4.91], [18.62, 5.77, 5.29], [21.48, 3.16, 5.96], [18.67, 2.34, 6.34], [23.18, 5.44, 6.55], [16.69, 3.25, 6.85], [16.5, 1.22, 6.98], [18.45, 0.32, 7.09], [18.43, 6.19, 7.29], [20.37, 5.3, 7.43], [20.18, 3.26, 7.54], [20.42, 1.07, 7.85], [18.2, 4.18, 8.07], [22.12, 3.35, 8.44], [18.25, 0.74, 9.11], [18.66, 6.48, 9.49], [19.94, 3.03, 9.69], [20.17, 0.84, 9.99], [23.21, 5.33, 10.09], [18.43, 4.45, 10.25], [21.92, 3.8, 10.41], [17.14, 2.89, 10.58], [16.98, 0.86, 10.69], [20.39, 5.19, 10.99], [21.7, 1.77, 11.23], [18.91, 0.92, 11.62], [18.18, 4.9, 12.26], [22.14, 4.1, 12.58], [16.72, 0.58, 12.84], [20.13, 4.98, 13.16], [19.94, 2.94, 13.17], [21.86, 2.05, 13.25], [18.64, 1.38, 13.68], [16.97, 4.94, 13.88], [20.66, 0.58, 13.95], [16.9, 2.73, 14.13], [21.76, 5.84, 14.35], [18.88, 5.2, 14.72], [18.78, 2.23, 15.53], [21.55, 3.27, 15.79], [23.65, 4.64, 16.03], [20.21, 6.9, 16.2], [16.83, 2.43, 16.35], [21.68, 5.41, 16.53], [18.38, 6.0, 16.73], [23.1, 6.87, 16.97], [20.1, 2.4, 17.02], [19.82, 4.59, 17.32], [22.02, 1.51, 17.55], [18.06, 2.52, 17.94], [22.03, 4.83, 18.49], [18.09, 5.7, 18.87], [20.29, 2.61, 19.17], [20.07, 4.8, 19.45], [20.27, 6.84, 19.51], [21.81, 1.19, 19.7], [18.32, 1.88, 19.9], [16.36, 2.75, 20.1], [23.29, 4.78, 20.12], [23.06, 6.97, 20.43], [18.55, 3.9, 20.65], [21.36, 4.72, 21.02], [25.25, 7.23, 21.69], [18.09, 1.57, 22.06], [23.54, 4.99, 22.27], [23.3, 7.18, 22.59], [20.27, 2.69, 22.65], [18.32, 3.59, 22.85], [21.57, 4.23, 23.01], [19.62, 5.13, 23.19], [19.81, 7.17, 23.28], [23.08, 2.83, 23.57], [21.79, 6.26, 23.79], [24.59, 7.12, 24.16], [18.53, 3.1, 24.83], [21.34, 3.92, 25.18], [20.05, 7.39, 25.42], [23.32, 3.04, 25.74], [23.53, 5.08, 25.74], [21.58, 5.94, 25.96], [24.81, 6.62, 26.15], [22.84, 7.5, 26.34], [19.82, 3.02, 26.4], [19.6, 5.21, 26.67], [21.8, 2.13, 26.97], [17.87, 2.98, 27.35], [21.83, 5.27, 27.89], [5.53, 3.97, 15.06]], "top_of_the_easiest_route_A": [[1.64, 0.7, 0.04], [6.51, 3.79, 0.26], [9.49, 5.94, 0.46], [6.44, 1.58, 0.52], [11.15, 6.3, 28.29], [6.61, 3.23, 28.53], [6.33, 5.41, 28.83], [6.54, 7.48, 28.91], [8.05, 1.82, 29.11], [4.75, 2.41, 29.32], [9.6, 5.37, 29.49], [9.45, 7.44, 29.64], [9.53, 3.21, 29.77], [4.9, 4.57, 30.09], [7.65, 5.57, 30.31], [7.56, 2.6, 31.12], [8.37, 0.7, 0.04], [13.23, 3.79, 0.26], [16.22, 5.94, 0.46], [13.17, 1.58, 0.52], [17.88, 6.3, 28.29], [13.34, 3.23, 28.53], [13.06, 5.41, 28.83], [13.27, 7.48, 28.91], [14.78, 1.82, 29.11], [11.48, 2.41, 29.32], [16.33, 5.37, 29.49], [16.18, 7.44, 29.64], [16.26, 3.21, 29.77], [11.63, 4.57, 30.09], [14.38, 5.57, 30.31], [14.29, 2.6, 31.12], [15.1, 0.7, 0.04], [19.96, 3.79, 0.26], [22.94, 5.94, 0.46], [19.9, 1.58, 0.52], [24.6, 6.3, 28.29], [20.07, 3.23, 28.53], [19.79, 5.41, 28.83], [20.0, 7.48, 28.91], [21.51, 1.82, 29.11], [18.21, 2.41, 29.32], [23.06, 5.37, 29.49], [22.9, 7.44, 29.64], [22.98, 3.21, 29.77], [18.35, 4.57, 30.09], [21.11, 5.57, 30.31], [21.02, 2.6, 31.12], [4.77, 5.14, 0.73], [8.28, 4.45, 1.13], [3.48, 3.58, 1.23], [3.26, 1.54, 1.24], [6.7, 5.9, 1.58], [8.01, 2.43, 1.83], [5.22, 1.62, 2.14], [4.5, 5.59, 2.79], [8.45, 4.76, 3.17], [3.03, 1.32, 3.41], [6.44, 5.67, 3.7], [6.28, 3.63, 3.82], [8.22, 2.71, 3.97], [4.98, 2.07, 4.14], [6.93, 1.18, 4.32], [3.24, 5.68, 4.39], [3.47, 3.48, 4.71], [7.98, 6.57, 4.91], [5.16, 5.78, 5.29], [8.02, 3.16, 5.96], [5.22, 2.35, 6.33], [9.72, 5.45, 6.55], [3.23, 3.26, 6.85], [3.04, 1.22, 6.97], [4.99, 0.33, 7.09], [4.97, 6.2, 7.29], [6.92, 5.3, 7.43], [6.73, 3.27, 7.54], [6.96, 1.08, 7.85], [4.74, 4.18, 8.07], [8.67, 3.36, 8.43], [4.8, 0.75, 9.1], [5.21, 6.48, 9.49], [6.49, 3.04, 9.69], [6.72, 0.85, 9.99], [9.76, 5.35, 10.08], [4.98, 4.46, 10.25], [8.46, 3.82, 10.42], [3.68, 2.9, 10.58], [3.52, 0.86, 10.69], [6.93, 5.2, 10.98], [8.24, 1.77, 11.22], [5.46, 0.94, 11.61], [4.73, 4.91, 12.26], [8.68, 4.1, 12.57], [3.26, 0.62, 12.82], [6.7, 4.99, 13.15], [6.48, 2.95, 13.17], [8.4, 2.07, 13.25], [5.19, 1.4, 13.65], [3.52, 4.95, 13.87], [7.19, 0.58, 13.91], [3.44, 2.74, 14.14], [8.32, 5.82, 14.37], [5.43, 5.21, 14.72], [5.34, 2.25, 15.52], [8.1, 3.26, 15.78], [10.2, 4.59, 16.08], [6.77, 6.89, 16.2], [3.4, 2.45, 16.35], [8.24, 5.4, 16.51], [4.93, 5.99, 16.72], [9.7, 6.84, 16.93], [6.65, 2.39, 17.01], [6.38, 4.59, 17.32], [8.56, 1.5, 17.57], [4.63, 2.54, 17.95], [8.58, 4.86, 18.5], [4.64, 5.69, 18.87], [6.84, 2.62, 19.18], [6.62, 4.81, 19.44], [6.82, 6.85, 19.52], [8.35, 1.18, 19.7], [4.92, 1.94, 19.91], [2.93, 2.71, 20.07], [9.82, 4.77, 20.12], [9.61, 6.96, 20.42], [5.1, 3.92, 20.66], [7.9, 4.72, 21.02], [11.83, 7.2, 21.64], [4.64, 1.58, 22.06], [10.08, 4.99, 22.27], [9.86, 7.17, 22.57], [6.82, 2.7, 22.65], [4.86, 3.59, 22.86], [8.12, 4.24, 23.02], [6.16, 5.13, 23.19], [6.36, 7.17, 23.27], [9.62, 2.82, 23.58], [8.34, 6.26, 23.78], [11.14, 7.11, 24.14], [5.07, 3.09, 24.83], [7.88, 3.93, 25.18], [6.59, 7.38, 25.42], [9.86, 3.04, 25.75], [10.08, 5.08, 25.74], [8.12, 5.95, 25.96], [11.36, 6.62, 26.15], [9.39, 7.5, 26.33], [6.37, 3.02, 26.4], [6.14, 5.21, 26.66], [8.34, 2.13, 26.97], [4.41, 2.98, 27.34], [8.37, 5.27, 27.88], [11.5, 5.14, 0.73], [15.01, 4.45, 1.13], [10.21, 3.58, 1.23], [9.99, 1.54, 1.24], [13.43, 5.9, 1.58], [14.73, 2.43, 1.83], [11.95, 1.62, 2.14], [11.22, 5.59, 2.79], [15.17, 4.76, 3.17], [9.76, 1.32, 3.41], [13.16, 5.67, 3.7], [13.0, 3.63, 3.82], [14.95, 2.71, 3.97], [11.71, 2.07, 4.14], [13.66, 1.18, 4.32], [9.97, 5.68, 4.39], [10.2, 3.48, 4.71], [14.7, 6.57, 4.91], [11.89, 5.78, 5.29], [14.75, 3.16, 5.96], [11.94, 2.35, 6.33], [16.45, 5.45, 6.55], [9.96, 3.26, 6.85], [9.77, 1.22, 6.97], [11.72, 0.33, 7.1], [11.7, 6.2, 7.29], [13.64, 5.3, 7.43], [13.45, 3.27, 7.54], [13.69, 1.08, 7.85], [11.47, 4.18, 8.07], [15.4, 3.36, 8.43], [11.52, 0.75, 9.1], [11.93, 6.49, 9.49], [13.22, 3.04, 9.69], [13.45, 0.85, 9.99], [16.49, 5.35, 10.08], [11.7, 4.46, 10.24], [15.19, 3.82, 10.41], [10.41, 2.9, 10.58], [10.25, 0.86, 10.69], [13.66, 5.2, 10.98], [14.97, 1.77, 11.22], [12.19, 0.94, 11.61], [11.46, 4.9, 12.26], [15.41, 4.1, 12.57], [9.99, 0.62, 12.82], [13.42, 4.99, 13.14], [13.21, 2.95, 13.18], [15.13, 2.07, 13.24], [11.91, 1.39, 13.66], [10.25, 4.94, 13.88], [13.92, 0.59, 13.94], [10.17, 2.73, 14.15], [15.04, 5.83, 14.35], [12.16, 5.2, 14.73], [12.06, 2.23, 15.53], [14.81, 3.28, 15.8], [16.92, 4.58, 16.1], [13.49, 6.89, 16.19], [10.11, 2.43, 16.36], [14.95, 5.4, 16.45], [11.67, 5.98, 16.73], [16.41, 6.86, 16.86], [13.37, 2.38, 17.0], [13.11, 4.58, 17.35], [15.29, 1.51, 17.55], [11.35, 2.54, 17.96], [15.25, 5.14, 18.56], [11.4, 5.69, 18.93], [13.57, 2.62, 19.18], [13.24, 4.67, 19.5], [13.72, 6.79, 19.4], [15.09, 1.18, 19.69], [11.56, 1.83, 19.9], [9.62, 2.73, 20.09], [16.6, 4.79, 20.16], [16.34, 6.98, 20.44], [11.79, 3.85, 20.68], [14.61, 4.7, 21.02], [18.52, 7.22, 21.69], [11.36, 1.55, 22.06], [16.81, 4.99, 22.26], [16.58, 7.19, 22.59], [13.53, 2.69, 22.66], [11.58, 3.57, 22.87], [14.83, 4.23, 23.02], [12.88, 5.12, 23.2], [13.09, 7.17, 23.26], [16.35, 2.83, 23.57], [15.06, 6.25, 23.78], [17.86, 7.11, 24.17], [11.8, 3.08, 24.84], [14.61, 3.92, 25.18], [13.32, 7.38, 25.41], [16.59, 3.04, 25.74], [16.8, 5.08, 25.74], [14.85, 5.94, 25.96], [18.08, 6.62, 26.16], [16.11, 7.5, 26.34], [13.1, 3.02, 26.4], [12.87, 5.21, 26.66], [15.07, 2.13, 26.96], [11.14, 2.98, 27.35], [15.1, 5.27, 27.88], [18.22, 5.14, 0.73], [21.74, 4.45, 1.13], [16.93, 3.58, 1.23], [16.72, 1.54, 1.24], [20.16, 5.9, 1.58], [21.46, 2.43, 1.83], [18.68, 1.62, 2.14], [17.95, 5.59, 2.79], [21.9, 4.76, 3.17], [16.48, 1.32, 3.41], [19.89, 5.67, 3.7], [19.73, 3.63, 3.82], [21.68, 2.71, 3.97], [18.44, 2.07, 4.14], [20.39, 1.18, 4.32], [16.7, 5.68, 4.39], [16.93, 3.48, 4.71], [21.43, 6.57, 4.91], [18.62, 5.78, 5.29], [21.48, 3.17, 5.96], [18.67, 2.35, 6.33], [23.18, 5.45, 6.55], [16.69, 3.26, 6.85], [16.5, 1.22, 6.97], [18.45, 0.33, 7.09], [18.43, 6.2, 7.29], [20.37, 5.3, 7.43], [20.18, 3.27, 7.54], [20.42, 1.08, 7.85], [18.2, 4.18, 8.07], [22.12, 3.36, 8.43], [18.25, 0.75, 9.1], [18.66, 6.48, 9.49], [19.94, 3.04, 9.69], [20.18, 0.85, 9.99], [23.21, 5.35, 10.08], [18.43, 4.46, 10.24], [21.92, 3.82, 10.42], [17.14, 2.9, 10.58], [16.98, 0.86, 10.68], [20.39, 5.2, 10.99], [21.7, 1.77, 11.22], [18.92, 0.94, 11.61], [18.19, 4.9, 12.26], [22.13, 4.1, 12.57], [16.72, 0.62, 12.82], [20.16, 4.99, 13.15], [19.94, 2.95, 13.18], [21.86, 2.07, 13.25], [18.65, 1.38, 13.66], [16.98, 4.95, 13.87], [20.66, 0.58, 13.93], [16.89, 2.74, 14.15], [21.77, 5.83, 14.36], [18.88, 5.2, 14.73], [18.8, 2.22, 15.52], [21.55, 3.24, 15.78], [23.65, 4.6, 16.07], [20.22, 6.89, 16.21], [16.86, 2.43, 16.35], [21.69, 5.39, 16.52], [18.39, 5.99, 16.73], [23.12, 6.85, 16.93], [20.11, 2.38, 17.0], [19.83, 4.57, 17.32], [22.04, 1.49, 17.57], [18.1, 2.52, 17.94], [22.03, 4.83, 18.5], [18.08, 5.68, 18.88], [20.31, 2.59, 19.18], [20.07, 4.78, 19.45], [20.26, 6.82, 19.51], [21.8, 1.2, 19.68], [18.32, 1.88, 19.89], [16.34, 2.78, 20.01], [23.3, 4.77, 20.1], [23.06, 6.95, 20.41], [18.56, 3.89, 20.66], [21.37, 4.7, 21.01], [25.25, 7.26, 21.67], [18.09, 1.57, 22.05], [23.54, 4.99, 22.27], [23.31, 7.17, 22.58], [20.28, 2.68, 22.65], [18.33, 3.57, 22.86], [21.58, 4.23, 23.01], [19.62, 5.12, 23.19], [19.81, 7.16, 23.28], [23.08, 2.83, 23.57], [21.8, 6.25, 23.78], [24.59, 7.11, 24.16], [18.53, 3.09, 24.83], [21.34, 3.92, 25.18], [20.05, 7.38, 25.42], [23.32, 3.04, 25.74], [23.54, 5.08, 25.74], [21.58, 5.94, 25.96], [24.81, 6.62, 26.15], [22.84, 7.5, 26.34], [19.83, 3.02, 26.4], [19.6, 5.21, 26.66], [21.8, 2.12, 26.96], [17.87, 2.98, 27.34], [21.83, 5.26, 27.89], [4.68, -0.36, 18.91]]}, "run_times": ["search for forms and paths on the learned potential PET-MAD (361 atoms): 11,841 s on 16 vCPUs (Intel Xeon).", "r²SCAN relaxations of forms, paths and saddles in the DFT code, 67 runs (361 atoms): 15 to 105 s each on one H100.", "search for forms and paths on the learned potential PET-MAD, 15 runs (241 to 361 atoms): 2 to 3,423 s each on 8 vCPUs (AMD EPYC, Intel Xeon).", "r²SCAN single point, with a search for lower electronic states, in the DFT code, 17 runs (240 to 361 atoms): 26 to 68 s each on one H100.", "HSE06 stresses of the perfect crystal, for its lattice, in the DFT code (12 atoms): 42 s on 16 vCPUs (AMD EPYC).", "HSE06 single point, with a search for lower electronic states, in the DFT code, 6 runs (241 to 361 atoms): 80 to 207 s each on one H100.", "r²SCAN electronic permittivity of the perfect crystal (12 atoms): 29 s on 16 vCPUs (AMD EPYC).", "DD-PBE0 stresses of the perfect crystal, for its lattice, in the DFT code (12 atoms): 34 s on 16 vCPUs (AMD EPYC).", "DD-PBE0 single point, with a search for lower electronic states, in the DFT code, 6 runs (241 to 361 atoms): 93 to 242 s each on one H100.", "PBEsol stresses of the perfect crystal, for its lattice, in the DFT code (12 atoms): 10 s on 16 vCPUs (AMD EPYC).", "PBEsol single point, with a search for lower electronic states, in the DFT code, 7 runs (241 to 361 atoms): 18 to 40 s each on one H100.", "r²SCAN single point, with a search for lower electronic states, in the DFT code (360 atoms): 55 s on one H200.", "HSE06 single point, with a search for lower electronic states, in the DFT code, 2 runs (240 to 360 atoms): 86 to 177 s each on one H200.", "DD-PBE0 single point, with a search for lower electronic states, in the DFT code, 2 runs (240 to 360 atoms): 99 to 208 s each on one H200.", "r²SCAN band edges of the perfect crystal (12 atoms): 5 s on 16 vCPUs (AMD EPYC).", "HSE06 band edges of the perfect crystal (12 atoms): 14 s on 16 vCPUs (AMD EPYC).", "DD-PBE0 band edges of the perfect crystal (12 atoms): 16 s on 16 vCPUs (AMD EPYC).", "PBEsol band edges of the perfect crystal (12 atoms): 4 s on 16 vCPUs (AMD EPYC).", "r²SCAN relaxations of forms, paths and saddles in the DFT code, 34 runs (241 atoms): 134 to 5,924 s each on 16 vCPUs (AMD EPYC 9755, Intel Xeon 6975P-C, Intel Xeon Platinum 8375C, Intel Xeon Platinum 8488C).", "PBEsol single point, with a search for lower electronic states, in the DFT code (240 atoms): 21 s on one H200."]}